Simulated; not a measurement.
{"formula": "SnNbSe2", "space_group": "P-6m2", "property": "electric field gradients and quadrupole couplings", "method": {"name": "r²SCAN", "program": "dft", "known_error": "In our tests on 74 crystals, 83 quadrupole couplings of various elements lay typically 10% from the measured ones, and within 25% four times in five, though small ones can be far off."}, "notes": ["The gradients are for atoms at rest. Vzz is the tensor's principal value of largest size. A coupling is the size of eQVzz/h, for the isotope's tabulated quadrupole moment Q (Stone, IAEA, INDC(NDS)-0833, 2021).", "Spin–orbit coupling is left out, which can move the gradients at and beside Sn. In our tests it moved some heavy elements' by next to nothing, and Bi's in Bi₂Se₃ by over half."], "caution": "Some of these results are doubtful; see the notes after them.", "structure": {"cell": {"a": 3.453, "c": 9.203}, "sites": [["Sn", "1a", 0, 0, 0], ["Nb", "1d", "1/3", "2/3", 0.5], ["Se", "2g", 0, 0, 0.3198]], "relaxed_in": "r²SCAN", "starting_structure": "a calculated one, made by putting other elements into a structure from the Materials Project or the Crystallography Open Database and relaxing it with the learned potential PET-OMat"}, "values": {"sites": {"Sn": {"Vzz_1e21_V_per_m2": 13.3, "asymmetry": 0.0}, "Nb": {"Vzz_1e21_V_per_m2": -4.82, "asymmetry": 0.0, "Vzz_axis": "along c", "isotope": "93Nb", "quadrupole_coupling_size_MHz": 37.3, "highest_NQR_line_MHz": 6.21}, "Se": {"Vzz_1e21_V_per_m2": 4.39, "asymmetry": 0.0}}}, "ground_state": {"method": "r²SCAN", "program": "dft", "energy_above_hull_meV_per_atom": 24, "magnetic_order": "none"}, "notes_on_the_results": {"notes": ["By Löwdin's projections, Nb's d orbitals hold 4.25 electrons, and dxy + dx²−y² − (dxz + dyz)/2 − dz² is −0.05, with z along the axis of Vzz. These counts move charge from anions to cations, so they compare only between sites with like neighbours, and to about 0.03 electron. A positive imbalance makes Vzz more positive, but uneven p orbitals, which aren't counted, often outweigh it.", "At Sn and Se, a coarser mesh of k-points may change the gradient by up to a quarter, or by 0.04 × 10²¹ V/m² where it is small."]}, "run_times": {"this_property": ["r²SCAN single point with electric field gradients (4 atoms, 12,288 k-points): 13 s on 16 vCPUs (AMD EPYC).", "r²SCAN single point with electric field gradients (4 atoms, 5,184 k-points): 51 s on 4 vCPUs (Intel Xeon).", "r²SCAN single point (4 atoms, 2,888 k-points): 44 s on 4 vCPUs (Intel Xeon).", "Together these used 9.8 vCPU-minutes."]}}